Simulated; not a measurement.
{"formula": "Au4InSn12", "space_group": "Im-3", "property": "electric field gradients and quadrupole couplings", "method": {"name": "r²SCAN", "program": "dft", "known_error": "These runs use's own PAW data, which differ from the ground state's."}, "notes": ["The gradients are for atoms at rest. Vzz is the tensor's principal value of largest size. A coupling is the size of eQVzz/h, for the isotope's tabulated quadrupole moment Q (Stone, IAEA, INDC(NDS)-0833, 2021).", "Spin–orbit coupling is left out, which can move the gradients at and beside Au, In and Sn. In our tests it moved some heavy elements' by next to nothing, and Bi's in Bi₂Se₃ by over half.", "The remaining notes are on the crystal's structure and ground state.", "r²SCAN puts grey tin, the reference for Sn, about 0.1 eV per atom too far below white tin, the metal (against the real difference in Mehl et al., arXiv:2010.07168). So a metal's formation energy can be about 0.1 eV too high for each Sn atom, as our fit to measured intermetallics also finds, with a wide scatter. That changes its energy above the hull only where elemental Sn is a competing phase."], "caution": "Some of these results are doubtful; see the notes after them.", "structure": {"cell": {"a": 9.649}, "sites": [["Au", "8c", 0.25, 0.25, 0.25], ["In", "2a", 0, 0, 0], ["Sn", "24g", 0, 0.1532, 0.3468]], "relaxed_in": "r²SCAN", "starting_structure": "a calculated one from the Alexandria database"}, "values": {"sites": {"Au": {"Vzz_1e21_V_per_m2": 8.27, "asymmetry": 0.0, "Vzz_axis": "along ⟨111⟩", "isotope": "197Au", "quadrupole_coupling_size_MHz": 109, "highest_NQR_line_MHz": 54.7}, "In": {"Vzz_1e21_V_per_m2": 0.0}, "Sn": {"Vzz_1e21_V_per_m2": 2.23, "asymmetry": 0.12}}}, "ground_state": {"method": "r²SCAN", "program": "dft", "energy_above_hull_meV_per_atom": 53, "magnetic_order": "none"}, "notes_on_the_results": {"notes": ["At Au, a coarser mesh of k-points changes the gradient by 5%.", "Among the atoms of Au, Vzz lies along 4 different directions.", "By Löwdin's projections in the DFT code, Au's d orbitals hold 9.54 electrons, and dxy + dx²−y² − (dxz + dyz)/2 − dz² is −0.04, with z along the axis of Vzz. These counts move charge from anions to cations, so they compare only between sites with like neighbours, and to about 0.03 electron. A positive imbalance makes Vzz more positive, but uneven p orbitals, which aren't counted, often outweigh it.", "The gradient at Au is less sure than the known error says. Those of linear gold(I) were 11 to 38% too small, and those of square-planar gold(III) up to 1.9 mm/s off, most of all where the measured one is near zero.", "At Sn, a coarser mesh of k-points may change the gradient by up to a quarter, or by 0.04 × 10²¹ V/m² where it is small."]}, "run_times": {"this_property": ["r²SCAN single point with electric field gradients (17 atoms, 8×8×8 k-mesh): 78 s on 4 vCPUs (Intel Xeon).", "r²SCAN single point with electric field gradients on a coarser k-mesh as a check (17 atoms, 6×6×6 k-mesh): 53 s on 4 vCPUs (Intel Xeon).", "r²SCAN single point (17 atoms, 6×6×6 k-mesh): 65 s on 4 vCPUs (Intel Xeon).", "Together these used 13 vCPU-minutes."]}}